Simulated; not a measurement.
{"formula": "Sr2Ta2O7", "space_group": "Fd-3m", "property": "effective masses", "method": {"name": "r²SCAN without spin–orbit coupling or phonons, as the bare bands' conductivity masses, averaged over each edge's carriers at 300 K", "program": "The DFT code and BoltzTraP2 26.3.1", "known_error": "In our tests against HSE06 with spin–orbit coupling, r²SCAN's mean masses were 8% off for the electrons of 12 semiconductors and 13% off for the holes of nine, which were mostly too light."}, "notes": ["The distance to the next band is the least at one k-point, among the states within 0.1 eV of the edge.", "Spin–orbit coupling on its heavy atoms can change the masses markedly.", "The remaining notes are on the crystal's structure and ground state.", "The gap in r²SCAN is typically 20 to 30% too narrow, by our tests."], "caution": "The crystal's structure or ground state is in some doubt; see the notes after the results.", "structure": {"origin_choice": 2, "cell": {"a": 10.64}, "sites": [["Sr", "16c", 0, 0, 0], ["Ta", "16d", 0.5, 0.5, 0.5], ["O", "8a", 0.125, 0.125, 0.125], ["O", "48f", 0.4378, 0.125, 0.125]], "relaxed_in": "r²SCAN", "starting_structure": "a guess, made by putting other elements into another crystal's structure, and relaxing or resizing it with learned potentials"}, "values": {"electron_mass_mₑ": 0.9, "electron_density_of_states_mass_mₑ": 1.3, "effective_density_of_conduction_states_at_300_K_per_cm3": 3.8e+19, "conduction_bottom_at": "Γ", "distance_to_the_next_conduction_band_eV": 0.0, "hole_mass_mₑ": 2.0, "hole_density_of_states_mass_mₑ": 3.9, "effective_density_of_valence_states_at_300_K_per_cm3": 2e+20, "valence_top_at": "Γ", "distance_to_the_next_valence_band_eV": 0.0}, "ground_state": {"method": "r²SCAN", "program": "dft", "energy_above_hull_meV_per_atom": 56, "magnetic_order": "none"}, "notes_on_the_results": {"notes": ["Two bands meet at the conduction bottom.", "Three bands meet at the valence top.", "The remaining notes are on the crystal's structure and ground state.", "The crystal lies 56 meV per atom above another structure of this formula, one from the Materials Project in space group Cmc2_1."]}, "run_times": {"this_property": ["r²SCAN single point with band energies (22 atoms, 3×3×3 k-mesh, bands at 16 k-points): 14 s on 4 vCPUs (AMD EPYC).", "r²SCAN single point with band energies, 4 runs (22 atoms, 3×3×3 k-mesh): from 5 s (bands at 38 k-points) to 21 s (bands at 320 k-points) on 16 vCPUs (AMD EPYC), summing to 53 s.", "BoltzTraP2, band interpolation and Boltzmann transport (22 atoms, 8 bands, 100 irreducible k-points): 5 s on 4 vCPUs (AMD EPYC).", "Together these used 15 vCPU-minutes."]}}